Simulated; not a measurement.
{"formula": "Ca3PtIn3Si2", "space_group": "P-62m", "property": "electric field gradients and quadrupole couplings", "method": {"name": "r²SCAN", "program": "dft", "known_error": "These runs use's own PAW data, which differ from the ground state's."}, "notes": ["The gradients are for atoms at rest. Vzz is the tensor's principal value of largest size. A coupling is the size of eQVzz/h, for the isotope's tabulated quadrupole moment Q (Stone, IAEA, INDC(NDS)-0833, 2021).", "Spin–orbit coupling is left out, which can move the gradients at and beside Pt and In. In our tests it moved some heavy elements' by next to nothing, and Bi's in Bi₂Se₃ by over half.", "We haven't compared a gradient at Pt with measurement, so the known error doesn't cover it."], "caution": "Some of these results are doubtful; see the notes after them.", "structure": {"cell": {"a": 7.276, "c": 4.414}, "sites": [["Ca", "3f", 0.4155, 0, 0], ["Pt", "1a", 0, 0, 0], ["In", "3g", 0.7523, 0, 0.5], ["Si", "2d", "1/3", "2/3", 0.5]], "relaxed_in": "r²SCAN", "starting_structure": "a calculated one from the Alexandria database"}, "values": {"sites": {"Ca": {"Vzz_1e21_V_per_m2": 0.78, "asymmetry": 0.28, "isotope": "43Ca", "quadrupole_coupling_size_MHz": 0.77, "highest_NQR_line_MHz": 0.164}, "Pt": {"Vzz_1e21_V_per_m2": 10.0, "asymmetry": 0.0, "Vzz_axis": "along c"}, "In": {"Vzz_1e21_V_per_m2": -8.7, "asymmetry": 0.35, "isotope": "115In", "quadrupole_coupling_size_MHz": 162, "highest_NQR_line_MHz": 26.8}, "Si": {"Vzz_1e21_V_per_m2": -5.39, "asymmetry": 0.0}}}, "ground_state": {"method": "r²SCAN", "program": "dft", "energy_above_hull_meV_per_atom": 83, "magnetic_order": "none"}, "notes_on_the_results": {"notes": ["By Löwdin's projections in the DFT code, Pt's d orbitals hold 9.06 electrons, and dxy + dx²−y² − (dxz + dyz)/2 − dz² is +0.13, with z along the axis of Vzz. These counts move charge from anions to cations, so they compare only between sites with like neighbours, and to about 0.03 electron. A positive imbalance makes Vzz more positive, but uneven p orbitals, which aren't counted, often outweigh it.", "The gradient at Pt is what is left of large parts that cancel.", "At Ca, In and Si, a coarser mesh of k-points may change the gradient by up to a quarter, or by 0.04 × 10²¹ V/m² where it is small."]}, "run_times": {"this_property": ["r²SCAN single point with electric field gradients (9 atoms, 2,299 k-points): 53 s on 4 vCPUs (Intel Xeon).", "r²SCAN single point with electric field gradients on a coarser k-mesh as a check (9 atoms, 1,215 k-points): 20 s on 4 vCPUs (AMD EPYC).", "r²SCAN single point (9 atoms, 539 k-points): 35 s on 4 vCPUs (Intel Xeon).", "Together these used 7.2 vCPU-minutes."]}}